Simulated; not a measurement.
{"formula": "CsOsIrP2", "space_group": "I-4m2", "property": "band gap", "method": {"name": "HSE06, without phonons or spin–orbit coupling, but for the values that name the coupling", "program": "dft", "known_error": "In our tests HSE06 closed several narrow gaps, of up to 0.3 eV, and an optical one of 0.75 eV. A zero can also be false where the real crystal has a lower symmetry."}, "values": {"band_gap_eV": 0.0, "band_gap_with_spin_orbit_eV": 0.0}, "structure": {"cell": {"a": 3.983, "c": 14.376}, "sites": [["Cs", "2a", 0, 0, 0], ["Os", "2c", 0, 0.5, 0.25], ["Ir", "2d", 0, 0.5, 0.75], ["P", "4e", 0, 0, 0.3347]], "relaxed_in": "r²SCAN", "starting_structure": "a calculated one from the Open Quantum Materials Database"}, "ground_state": {"method": "r²SCAN", "program": "dft", "energy_above_hull_meV_per_atom": 0, "band_gap_eV": 0.0, "band_gap_with_spin_orbit_eV": 0.0, "magnetic_order": "none"}, "notes_on_the_results": {"notes": ["When HSE06 is made self-consistent with spin–orbit coupling, there is still no gap."]}, "run_times": {"this_property": ["HSE06 single point with band energies (5 atoms, 147 k-points, bands at 3 k-points): 19 s on 16 vCPUs (Intel Xeon).", "r²SCAN+SOC single point with band energies (5 atoms, 243 k-points, with a search for the band edges over many further k-points): 9 s on 16 vCPUs (Intel Xeon).", "HSE06+SOC single point with band energies (5 atoms, 147 k-points, bands at 3 k-points): 3.5 min on 16 vCPUs (Intel Xeon).", "Together these used 63 vCPU-minutes."]}}